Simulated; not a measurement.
{"formula": "GaV4Se8", "space_group": "F-43m", "property": "plasma frequency and Fermi velocity", "method": {"name": "r²SCAN", "program": "The DFT code and BoltzTraP2 26.3.1", "known_error": "In our tests on 28 metals, its plasma frequencies missed the measured ones by 13% in the median and were mostly too high, most of all in the magnets Fe and FeSn, at 1.7 and 2.6 times the measured."}, "notes": ["BoltzTraP2 interpolated the bands from 84 irreducible k-points. The sums over the Fermi surface are at 300 K, without spin–orbit coupling. The plasma frequency is Drude's, unscreened. All electrons are taken to have one mean free path λ, which isn't calculated. Correlations that make electrons heavier are left out.", "These are the figures of the magnetic order that is given, and can change much with that order.", "The remaining notes are on the crystal's structure and ground state.", "r²SCAN can give a metal moments that are too large, or that the real one lacks, and can choose the wrong order."], "caution": "Some of these results are doubtful; see the notes after them.", "structure": {"cell": {"a": 10.202}, "sites": [["Ga", "4a", 0, 0, 0], ["V", "16e", 0.396, 0.396, 0.396], ["Se", "16e", 0.1365, 0.1365, 0.1365], ["Se", "16e", 0.6307, 0.6307, 0.6307]], "relaxed_in": "r²SCAN", "starting_structure": "a measured one from the Crystallography Open Database"}, "values": {"plasma_frequency_eV": 0.25, "rms_fermi_velocity_1e5_m_per_s": 1.19, "resistivity_times_mean_free_path_1e-16_ohm_m2": 971, "spin_polarisation_of_current_percent": -100}, "measured": ["The measured band gap is 0.175 eV, rising to 0.21 eV on cooling, at 300 K, from the optical conductivity's edge, on a single crystal, taken here to be of the form with space group F-43m (Reschke et al., arXiv:1912.11079, 2019).", "A measured gap includes the effects of vibrations and of spin–orbit coupling, which usually narrow it, and an optical one is lower again by the exciton's binding. Where the gap is indirect, a value that isn't said to be direct or indirect may be the lowest direct gap."], "ground_state": {"method": "r²SCAN", "program": "dft", "energy_above_hull_meV_per_atom": 1, "magnetic_order": "ferromagnetic"}, "notes_on_the_results": {"notes": ["A gap has been measured in this crystal, though the bands that are used here have none. So it may really be no metal, and the results hold only for the calculated state.", "The mean plasma frequency is 0.01 eV for the majority spin and 0.25 eV for the minority spin, which add in squares. In these sums the two spins have 0.00 and 0.03 states per eV and atom. With one relaxation time, the current's spin polarisation is 100%, in favour of the minority spin.", "In this method it has few carriers, whose number rests on a slight overlap of the bands, so these figures are only rough.", "The remaining notes are on the crystal's structure and ground state.", "The V ions lie on a symmetry axis and, by a rough count from the net moment, may have their d level partly filled, and no run started from a Jahn–Teller distortion that alternates from ion to ion. So r²SCAN could have missed a gap that needs such a distortion, or an order of the orbitals or charges.", "The ground state's bands, in r²SCAN, touch or overlap only slightly, and that functional can close a real gap."]}, "run_times": {"this_property": ["r²SCAN single point with band energies, 5 runs (13 atoms, 432 k-points, spin-polarised): from 15 s (bands at 20 k-points) to 94 s (bands at 320 k-points) on 16 vCPUs (AMD EPYC), summing to 4.0 min.", "BoltzTraP2, band interpolation and Boltzmann transport, 3 runs (13 atoms, 7 bands): from 3 s (20 irreducible k-points) to 3 s (84 irreducible k-points) on 4 vCPUs (AMD EPYC), summing to 9 s.", "Together these used 64 vCPU-minutes."]}}